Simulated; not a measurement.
{"formula": "AuPS2", "space_group": "Cm", "property": "electric field gradients and quadrupole couplings", "method": {"name": "r²SCAN+rVV10", "program": "dft", "known_error": "These runs use's own PAW data, which differ from the ground state's."}, "notes": ["The gradients are for atoms at rest. Vzz is the tensor's principal value of largest size. A coupling is the size of eQVzz/h, for the isotope's tabulated quadrupole moment Q (Stone, IAEA, INDC(NDS)-0833, 2021). A site's number counts its element's sites in the structure's order.", "Spin–orbit coupling is left out, which can move the gradients at and beside Au. In our tests it moved some heavy elements' by next to nothing, and Bi's in Bi₂Se₃ by over half."], "caution": "The crystal's structure or ground state is in some doubt; see the notes after the results.", "structure": {"cell": {"a": 11.543, "b": 3.591, "c": 4.294, "beta": 103.3}, "sites": [["Au", "2a", 0, 0, 0], ["P", "2a", 0.4394, 0, 0.2854], ["S", "2a", 0.282, 0, 0.3755], ["S", "2a", 0.5781, 0, 0.7058]], "relaxed_in": "r²SCAN+rVV10", "starting_structure": "a calculated one from the Alexandria database"}, "values": {"sites": {"Au": {"Vzz_1e21_V_per_m2": 32.0, "asymmetry": 0.13, "Vzz_axis": "at 87° to its shortest bond (to P)", "isotope": "197Au", "quadrupole_coupling_size_MHz": 424, "highest_NQR_line_MHz": 213}, "P": {"Vzz_1e21_V_per_m2": 4.85, "asymmetry": 0.32}, "S1": {"Vzz_1e21_V_per_m2": 15.8, "asymmetry": 0.21, "isotope": "33S", "quadrupole_coupling_size_MHz": 26.5, "highest_NQR_line_MHz": 13.3}, "S2": {"Vzz_1e21_V_per_m2": 11.0, "asymmetry": 0.18, "isotope": "33S", "quadrupole_coupling_size_MHz": 18.5, "highest_NQR_line_MHz": 9.3}}}, "ground_state": {"method": "r²SCAN+rVV10", "program": "dft", "energy_above_hull_meV_per_atom": 18, "magnetic_order": "none"}, "notes_on_the_results": {"notes": ["By Löwdin's projections in the DFT code, Au's d orbitals hold 9.47 electrons, and dxy + dx²−y² − (dxz + dyz)/2 − dz² is −0.33, with z along the axis of Vzz. These counts move charge from anions to cations, so they compare only between sites with like neighbours, and to about 0.03 electron. A positive imbalance makes Vzz more positive, but uneven p orbitals, which aren't counted, often outweigh it.", "The gradient at Au is less sure than the known error says. Those of linear gold(I) were 11 to 38% too small, and those of square-planar gold(III) up to 1.9 mm/s off, most of all where the measured one is near zero.", "The remaining notes are on the crystal's structure and ground state.", "At its size, the gap in r²SCAN+rVV10 is typically 20 to 40% too narrow, by our tests, and can be under half the real one."]}, "run_times": {"this_property": ["r²SCAN+rVV10 single point with electric field gradients (4 atoms, 450 k-points): 23 s on 4 vCPUs (Intel Xeon).", "r²SCAN+rVV10 single point (4 atoms, 450 k-points): 15 s on 4 vCPUs (AMD EPYC).", "Together these used 2.5 vCPU-minutes."]}}